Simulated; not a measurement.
{"formula": "Pd2CuAl", "space_group": "Fm-3m", "property": "orbital make-up of the electronic states", "method": {"name": "r²SCAN, with Löwdin's projections of the states", "program": "our DFT code", "known_error": "In our tests on 61 crystals, our DFT code and VASP agreed within 0.05 eV on a centre and 1 point on a share nine times in ten, but another choice of orbitals often changes a share by 10 to 60% of itself, and typically moves a centre by 0.1 eV, or by 0.3 for an early metal's d and 0.7 for a metal's p."}, "notes": ["Our DFT code projects the states on free atoms' orbitals, made orthogonal by Löwdin's method, and our own script averages over energy, so counts and shares are approximate.", "A shell's centre is the mean energy of the middle 80% of its filled states, over all its element's atoms, and its marks are the means around their 10% and 90% points. Its count includes its share of the bonds, so a formally empty shell has one too.", "Energies are from the Fermi level, and states are counted down to −12 eV, or −17 for Al 3p. A shell may have gaps between its marks, so its centre is a mean and needn't be a level. Weight in a distant band can pull a mark far out, and the centre too.", "Densities of states are of both spins, and are converged to about 5%, except beside narrow peaks and in dips. Those at the Fermi level are averaged over about 0.1 eV, so beside a steep edge they take in its tail.", "The rest of the states lies in shells that aren't named, such as most elements' outer s, or in no orbital, as between the atoms. Most metals' empty p shells aren't projected on, so their neighbours' counts and shares take in part of that weight."], "caution": "The crystal's structure or ground state is in some doubt; see the notes after the results.", "structure": {"cell": {"a": 6.011}, "sites": [["Pd", "8c", 0.25, 0.25, 0.25], ["Cu", "4a", 0, 0, 0], ["Al", "4b", 0.5, 0.5, 0.5]], "relaxed_in": "r²SCAN", "starting_structure": "a calculated one from the Materials Project"}, "values": {"filled_shells": {"Pd 4d": {"electrons_per_atom": 9.4, "centre_eV": -3.67, "lower_mark_eV": -5.5, "upper_mark_eV": -1.7}, "Cu 3d": {"electrons_per_atom": 9.8, "centre_eV": -2.63, "lower_mark_eV": -4.5, "upper_mark_eV": -1.6}, "Al 3p": {"electrons_per_atom": 2.2, "centre_eV": -4.03, "lower_mark_eV": -6.6, "upper_mark_eV": -0.6}}, "states_at_the_fermi_level_per_eV_per_atom": 0.39, "mean_states_per_eV_per_atom_in_ranges_from_the_fermi_level": {"−1.5 to 0 eV": 0.35, "−0.3 to 0 eV": 0.44, "0 to 0.3 eV": 0.36, "0 to 1.5 eV": 0.31}, "shares_at_the_fermi_level_percent": {"Pd 4d": 38, "Al 3p": 33, "Cu 3d": 7, "the rest": 23}, "states_at_the_fermi_level_per_eV_per_atom_of_its_element": {"Pd 4d": 0.29, "Cu 3d": 0.11, "Al 3p": 0.52}}, "ground_state": {"method": "r²SCAN", "program": "our DFT code", "energy_above_hull_meV_per_atom": 13, "magnetic_order": "none"}, "notes_on_the_results": {"notes": ["Within 1.5 eV of the Fermi level the density of states, per eV and atom and averaged over about 0.1 eV, is highest (1.53) at the lower end of that range. Within 1.5 eV of the Fermi level it is lowest (0.18) at −0.65 eV.", "The remaining notes are on the crystal's structure and ground state.", "The crystal lies 13 meV per atom above another structure of this formula, one from OQMD in space group I4/mmm."]}, "run_times": {"this_property": ["Our DFT code, r²SCAN single point with density of states (4 atoms, 10×10×10 k-mesh, 19×19×19 k-mesh for the density of states): 12 s on 4 vCPUs (AMD EPYC)."]}}